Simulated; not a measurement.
{"formula": "Cs2NpF8", "space_group": "I4/mmm", "property": "relaxed structure and formation energy", "method": {"name": "r²SCAN", "program": "dft", "known_error": "On compounds of Pa to Cm in our tests, with or without rVV10, it missed over 50 measured formation enthalpies by 0.07 to 0.08 eV per atom and 147 volumes by 2.2% on average."}, "notes": ["A learned potential took the relaxation's first steps, and DFT finished it. No distortion of lower symmetry was looked for, except any that an order of spins or orbitals brings, so the crystal may be unstable against one.", "The values with spin–orbit coupling rest on a further run, with no atom moved and the spins started along c. All the others leave it out. With Pa to Cm we haven't tested the coupling's effect on the formation energy against measurement, and it can differ much between functionals and between programs.", "The hull is built from a list of measured and predicted phases of these elements, in the same method. Most of those were relaxed by a learned potential and then loosely by DFT, which in a few left the potential's cell as it was.", "In our tests the cohesive energies of Th to Cm missed by up to 1 eV per atom.", "The formation energy is relative to bcc Cs, α-Np and F₂ molecules.", "Our list of phases has no other structure of this formula, so none was compared.", "A partly filled 5f shell has several states in r²SCAN, and a calculation can end in one that is up to 0.1 eV per atom above the lowest, with another gap and another ranking of the magnetic orders.", "The moments on neptunium are the spins alone, without the orbital moment, which opposes the spin and is usually as large or larger. The real moments on neptunium, and their order, may be quite different, or they may vanish.", "Neptunium has no stable isotope, so this crystal is radioactive.", "With spin–orbit coupling a gap in r²SCAN is usually too narrow, so it needn't be nearer the real one than the gap without.", "r²SCAN can choose the wrong magnetic order, or give one to a crystal that really has none."], "caution": "Some of these results are doubtful; see the notes after them.", "structure": {"cell": {"a": 7.061, "c": 11.173}, "sites": [["Cs", "4d", 0, 0.5, 0.25], ["Np", "2a", 0, 0, 0], ["F", "16m", 0.1732, 0.1732, 0.1091]], "relaxed_in": "r²SCAN", "before_relaxation": {"source": "a guess, made by putting other elements into another crystal's structure, and relaxing or resizing it with learned potentials", "space_group": "I4/mmm", "cell": {"a": 7.007, "c": 11.343}, "sites": [["Cs", "4d", 0, 0.5, 0.25], ["Np", "2a", 0, 0, 0], ["F", "16m", 0.1745, 0.1745, 0.1078]]}}, "values": {"formation_energy_eV_per_atom": -3.21, "energy_above_hull_meV_per_atom": 0, "cohesive_energy_eV_per_atom": 4.37, "band_gap_eV": 0.89, "gap_is_direct": false, "least_direct_gap_eV": 0.9, "density_g_per_cm3": 3.9, "volume_Å3_per_atom": 25.32, "magnetic_order": "ferromagnetic", "kind_of_order_is_decided_in_this_method": false, "net_moment_μB_per_formula_unit": 1.0, "formation_energy_with_spin_orbit_eV_per_atom": -3.236, "band_gap_with_spin_orbit_eV": 0.69, "dimensions_of_bonding": 3, "is_polar": false, "nearest_neighbours_Å": {"Np–F": 2.12, "Cs–F": 3.05}, "neighbours": {"Cs": "8 F at 3.05 Å", "Np": "8 F at 2.12 Å [NpF₈ cube]", "F": "1 Np at 2.12 Å and 2 Cs at 3.05 Å"}, "lowest_mixture_of_other_formulas": [{"formula": "CsNpF8", "space_group": "P4/nmm", "share_of_atoms": 0.364, "formation_energy_eV_per_atom": -2.956, "structure_is_by_analogy": true}, {"formula": "Cs2NpF7", "space_group": "C2/c", "share_of_atoms": 0.364, "formation_energy_eV_per_atom": -3.469, "structure_is_by_analogy": true}, {"formula": "Cs4NpF10", "space_group": "I4/m", "share_of_atoms": 0.273, "formation_energy_eV_per_atom": -3.121, "structure_is_from": "Alexandria"}], "energy_above_that_mixture_meV_per_atom": -23}, "notes_on_the_results": {"notes": ["The relaxed crystal is itself among the listed phases, one built by analogy with a form of Na₂UF₈.", "The magnetic order is undecided, since the lowest states are too close to rank with confidence.", "The band gap is indirect, from the zone-boundary point k = (0, 0, 1) to the zone-boundary point k = (0.5, 0.5, 0). Both edges of the gap belong to the majority spin. The least direct gap within one spin lies at the zone-boundary point k = (0, 0, 1). r²SCAN puts the filled 5f levels of neptunium too high and the empty ones too low, so the real gap may be much wider than r²SCAN's, as it was by 1.5 to 2 eV in our tests of three dioxides. Here k is in the reciprocal axes of the conventional cell."]}, "run_times": {"relaxation_and_ground_state": ["The learned potential PET-OMat, first guess at the structure, which DFT may not use (11 atoms): 8 s on 4 vCPUs (AMD EPYC).", "r²SCAN single point, 7 runs: from 9 s (11 atoms, 75 k-points, light settings) to 95 s (22 atoms, 32 k-points, spin-polarised, light settings) on 4 vCPUs (Intel Xeon), summing to 4.6 min.", "r²SCAN single point, 8 runs (spin-polarised): from 12 s (22 atoms, 32 k-points, light settings) to 3.5 min (44 atoms, 16 k-points, light settings) on 16 vCPUs, summing to 8.7 min.", "r²SCAN relaxation, 2 runs (spin-polarised): 16 s (22 atoms, 32 k-points, 2 steps) and 25 s (11 atoms, 75 k-points, 4 steps) on 16 vCPUs.", "r²SCAN single point with band energies, 2 runs (11 atoms, 128 k-points, spin-polarised): 8 s (bands at 36 k-points) and 27 s (bands at 61 k-points) on 16 vCPUs.", "r²SCAN single point with band energies (11 atoms, 75 k-points, bands at 12 k-points, spin-polarised): 28 s on 4 vCPUs (Intel Xeon).", "r²SCAN+SOC single point with band energies, 2 runs (11 atoms, 75 k-points): 55 s (bands at 12 k-points) and 92 s (with a search for the band edges over many further k-points) on 16 vCPUs.", "Together these used 3.7 vCPU-hours."]}}